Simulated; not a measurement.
{"formula": "P2S7", "space_group": "P2_1/c", "property": "point defect", "of": {"defect": "As on S's site", "site": ["S", "4e", 0.404, 0.7404, 0.6605]}, "method": {"name": "HSE06 supercell at one k-point, with the atoms held where r²SCAN+rVV10 left them after a search in PBEsol, and corrected for its size", "program": "VASP 6.6.1, with our DFT code for the band gap and the permittivities, and pydefect 0.10.1 for the correction"}, "notes": ["Only the nearest neighbours are listed, so longer bonds may be left out.", "The remaining notes are on the crystal's structure and ground state.", "The gap in r²SCAN+rVV10 is typically 20 to 30% too narrow, by our tests."], "caution": "Some of these results are doubtful; see the notes after them.", "structure": {"cell": {"a": 6.506, "b": 10.755, "c": 12.64, "beta": 93.64}, "sites": [["P", "4e", 0.02, 0.1824, 0.1005], ["P", "4e", 0.3432, 0.7059, 0.8197], ["S", "4e", 0.0325, 0.6461, 0.8224], ["S", "4e", 0.0766, 0.2204, 0.9414], ["S", "4e", 0.1533, 0.6571, 0.1058], ["S", "4e", 0.2336, 0.0708, 0.1548], ["S", "4e", 0.2875, 0.6205, 0.3942], ["S", "4e", 0.404, 0.7404, 0.6605], ["S", "4e", 0.4476, 0.0969, 0.6187]], "relaxed_in": "r²SCAN+rVV10", "starting_structure": "a calculated one from the Materials Project"}, "values": {"host_band_gap_eV": 2.96, "stable_charges": [1, 0, -1], "transition_levels": [{"charges": "+1/0", "above_valence_band_eV": 0.88, "below_conduction_band_eV": 2.08}, {"charges": "0/-1", "above_valence_band_eV": 2.01, "below_conduction_band_eV": 0.96}]}, "ground_state": {"method": "r²SCAN+rVV10", "program": "our DFT code", "energy_above_hull_meV_per_atom": 0, "magnetic_order": "none"}, "notes_on_the_results": {"notes": ["Charges from +1 to −1 were calculated, in a supercell of 72 atoms whose images lie 12.6 Å apart. There, at one mean-value k-point, away from Γ, VASP relaxed twelve defect structures with PBEsol, and then, with r²SCAN+rVV10, the best at each charge that the defect held. A relaxation stops, often at its first step in the second functional, once it is predicted to gain under 4 meV more in the first or 8 meV in the second, and that gain is counted. One that runs out of steps may have up to 50 meV left. The size correction (after Kumagai and Oba) uses a static permittivity of 4.6 to 6.9 by axis. Of three sites it is on the one that is lowest at a charge of −1, by 0.02 and 0.45 eV in PBEsol. Its other charges were started only there, and on another site its levels may differ. Of the seven sites that S has, only three were calculated.", "VASP then ran HSE06 on three of the defect's structures and on the perfect cell, with the atoms held. Those are the states that were stable in r²SCAN or might become so, and the hybrid hasn't tested any other charge. The valence-band top is the perfect cell's highest level, moved by r²SCAN's step from its k-point to the true top, and the gap of 3.0 eV is HSE06's by our DFT code.", "As the Fermi level rises through the gap, the defect's charge goes from +1 to 0, then −1. (+1/0) lies 0.88 eV above the valence-band top and 2.08 eV below the conduction-band bottom. (0/−1) lies 2.01 eV above the valence-band top and 0.96 eV below the conduction-band bottom.", "Counting from the valence-band top, the study from r²SCAN+rVV10's energies, in the same gap, has (+1/0) at 0.76 eV; (0/−1) at 1.91 eV.", "At a charge of −1, it has 1 S at 2.21 Å and 1 P at 2.24 Å, where S had 1 S at 2.05 Å and 1 P at 2.11 Å, and lies 0.4 Å off the site. At a charge of 0, with one unpaired electron and 73% of the atoms' spin on one As, it has 1 S at 2.25 Å and 1 P at 2.34 Å, where S had 1 S at 2.05 Å and 1 P at 2.11 Å, and lies 0.3 Å off the site. At a charge of +1, it has 2 S at 2.31 to 2.39 Å and 1 P at 2.43 Å, where S had 1 S at 2.05 Å and 1 P at 2.11 Å, and lies 1.4 Å off the site, and 3 S atoms have moved 0.6 to 0.8 Å off their sites.", "HSE06 often makes so wide a gap too narrow, by a few tenths of an eV or, in the widest, by over 2 eV, so levels may lie further from one edge or both than is given, and one just inside the true gap may be missed."], "on_the_method": {"known_error": "Only two deep acceptors' levels were checked, which were 0.06 and 0.13 eV deeper than measured."}}, "run_times": {"this_property": ["Our DFT code, r²SCAN single point (36 atoms, 12 k-points): 14 s on 4 vCPUs (AMD EPYC).", "Our DFT code, r²SCAN single point (36 atoms, 54 k-points): 11 s on 16 vCPUs (AMD EPYC).", "Our DFT code, r²SCAN single point with band energies, 3 runs (36 atoms, 12 k-points): from 10 s (bands at 9 k-points) to 25 s (bands at 61 k-points) on 16 vCPUs (AMD EPYC), summing to 51 s.", "Our DFT code, HSE06 single point with band energies (36 atoms, 8 k-points, bands at 2 k-points): 2.9 min on 32 vCPUs (AMD EPYC).", "Our DFT code, r²SCAN single point with band energies (36 atoms, 24 k-points, bands at 4 k-points): 12 s on 16 vCPUs (AMD EPYC).", "Our DFT code, r²SCAN DFPT Γ-point phonons, permittivity and Born charges with their ground state (36 atoms, 24 k-points, further k-points of its own for the field's response): 3.0 min on 16 vCPUs (AMD EPYC).", "pydefect, finite-size charge corrections, 13 runs: 2 to 3 s each on 4 vCPUs (AMD EPYC), summing to 34 s.", "Its runs, timed or not, include those on the perfect crystal, and the semilocal search for the defect's structures."]}}